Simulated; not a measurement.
{"formula": "Na2LaCeTi4O12", "space_group": "C2", "property": "band gap", "method": {"name": "HSE06, without phonons or spin–orbit coupling", "program": "dft", "known_error": "We have no test on such magnets, and in our tests on 44 magnetic insulators of 3d metals HSE06 missed the measured gap by 0.7 eV on average."}, "notes": ["Whether the gap is direct is left open, since the calculated cell is nearly 2 copies of a smaller one, whose bands it folds together.", "The remaining notes are on the crystal's structure and ground state.", "r²SCAN+U can choose the wrong magnetic order, or give one to a crystal that really has none."], "caution": "The crystal's structure or ground state is in some doubt; see the notes after the results.", "values": {"band_gap_eV": 2.16, "gap_type": null, "least_direct_gap_eV": null, "sizes_of_the_largest_moments_within_atomic_spheres_μB": {"Ce": 0.92}}, "structure": {"cell": {"a": 9.425, "b": 5.464, "c": 9.463, "beta": 109.56}, "sites": [["Na", "4c", 0.2502, 0, 0.2487], ["La", "2a", 0, 0.5007, 0], ["Ce", "2b", 0, -0.0004, 0.5], ["Ti", "4c", 0.1257, 0.0009, 0.8744], ["Ti", "4c", 0.1267, 0.4992, 0.3764], ["O", "2a", 0, 0.9442, 0], ["O", "2b", 0, 0.4368, 0.5], ["O", "4c", 0, 0.28, 0.7789], ["O", "4c", -0.0002, 0.7803, 0.7191], ["O", "4c", 0.2492, 0.0568, 0.7487], ["O", "4c", 0.2497, 0.7199, 0.5293], ["O", "4c", 0.2494, 0.7234, 0.9725]], "relaxed_in": "r²SCAN+U (U = 1 eV on Ce and 1.4 eV on Ti)", "starting_structure": "a calculated one from the Materials Project"}, "ground_state": {"method": "r²SCAN+U", "program": "dft", "energy_above_hull_meV_per_atom": 14, "band_gap_eV": 0.85, "magnetic_order": "ferromagnetic", "kind_of_order_is_decided_in_this_method": false}, "notes_on_the_results": {"notes": ["The remaining notes are on the crystal's structure and ground state.", "The magnetic order is undecided, since the lowest states are too close to rank with confidence."]}, "run_times": {"this_property": ["HSE06 single point with band energies (20 atoms, 32 k-points, bands at 2 k-points, spin-polarised): 4.2 min on 16 vCPUs (Intel Xeon)."]}}